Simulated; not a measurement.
{"formula": "Nb3Ir", "space_group": "Pm-3n", "property": "relaxed structure and ground state", "method": {"name": "revPBE+D3", "program": "dft", "in_general": "The crystal is relaxed with density functional theory in a plane-wave PAW code, using revPBE+D3, with spin. That is revPBE, a GGA functional, with the D3(BJ) correction for dispersion forces. DFT starts from a learned potential's guess (PET-MAD or PET-OMat) where that lies near the starting structure, and from the starting structure too where the guess goes far. A few collinear magnetic orders are tried wherever a moment survives, and the relaxation keeps the starting symmetry unless such an order lowers it. All this is at 0 K, for perfectly ordered crystals, without zero-point energy, spin–orbit coupling or a Hubbard U."}, "structure": {"cell": {"a": 5.08}, "sites": [["Nb", "6c", 0.25, 0, 0.5], ["Ir", "2a", 0, 0, 0]], "relaxed_in": "revPBE+D3", "starting_structure": "a measured one from the Crystallography Open Database", "before_relaxation": {"space_group": "Pm-3n", "cell": {"a": 5.131}, "sites": [["Nb", "6c", 0.25, 0, 0.5], ["Ir", "2a", 0, 0, 0]]}}, "values": {"volume_Å3_per_atom": 16.38, "density_g_per_cm3": 11.93, "formation_energy_eV_per_atom": -0.426, "band_gap_eV": 0.0, "magnetic_order": "none"}, "measured": ["Measured at an unlisted temperature: a = 5.131 Å (Geller et al., Journal of the American Chemical Society 77, 1502, 1955; COD 4124664). The relaxed volume is 3.0% smaller."], "notes_on_the_results": {"notes": ["Relaxed Nb₃Ir: space group Pm-3n, 8 atoms in the primitive cell, 16.38 Å³ per atom, 11.93 g/cm³", "Neighbours: Nb has 10 Nb (2 at 2.54 and 8 at 3.11 Å) and 4 Ir at 2.84 Å. Ir has 12 Nb at 2.84 Å [icosahedron].", "Formation energy: −0.426 eV per atom, from bcc Nb (space group Im-3m) and fcc Ir (space group Fm-3m).", "Magnetism: no moments. No lower state came from starting with parallel spins.", "Band gap (revPBE+D3): none, so it is a metal. The density of states at the Fermi level, averaged over about 0.1 eV, is 0.70 per eV per atom."]}, "run_times": {"this_calculation": ["revPBE+D3 single point, 5 runs (8 atoms): from 4 s (256 k-points, light settings) to 8 s (256 k-points, spin-polarised, light settings) on 4 vCPUs (Intel Xeon), summing to 31 s.", "revPBE+D3 relaxation (8 atoms, 7×7×7 k-mesh, 5 steps): 10 s on 4 vCPUs (Intel Xeon).", "revPBE+D3 single point with band energies (8 atoms, 500 k-points, bands at 78 k-points): 15 s on 4 vCPUs (Intel Xeon).", "s-dftd3, D3 dispersion energies at several volumes (8 atoms): 1 s on 4 vCPUs (Intel Xeon).", "Together these used 3.8 vCPU-minutes."]}}